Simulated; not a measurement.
{"formula": "Ni2PtCu", "space_group": "I4/mmm", "property": "electric field gradients and quadrupole couplings", "method": {"name": "r²SCAN", "program": "our DFT code", "known_error": "These runs use our DFT code's usual PAW data, as the ground state did."}, "notes": ["The gradients are for atoms at rest. Vzz is the tensor's principal value of largest size. A coupling is the size of eQVzz/h, for the isotope's tabulated quadrupole moment Q (Stone, IAEA, INDC(NDS)-0833, 2021).", "Spin–orbit coupling is left out, which can move the gradients at and beside Pt. In our tests it moved some heavy elements' by next to nothing, and Bi's in Bi₂Se₃ by over half.", "We haven't compared a gradient at Pt with measurement, so the known error doesn't cover it.", "The gradients are those of the magnetic state, whose order, uneven filling of the orbitals or slight distortion can give a site a gradient or an asymmetry that the structure's symmetry forbids. Where it makes a site's atoms differ, the largest is given. An NQR line leaves out the hyperfine field of that order, which would split it.", "The remaining notes are on the crystal's structure and ground state.", "r²SCAN can give a metal moments that are too large, or that the real one lacks, and can choose the wrong order."], "caution": "Some of these results are doubtful; see the notes after them.", "values": {"sites": {"Ni": {"Vzz_1e21_V_per_m2": -0.54, "asymmetry": 0.0, "isotope": "61Ni", "quadrupole_coupling_size_MHz": 2.13, "highest_NQR_line_MHz": 1.07}, "Pt": {"Vzz_1e21_V_per_m2": 0.21, "asymmetry": 0.0, "Vzz_axis": "along c"}, "Cu": {"Vzz_1e21_V_per_m2": 2.78, "asymmetry": 0.0, "isotope": "63Cu", "quadrupole_coupling_size_MHz": 14.8, "highest_NQR_line_MHz": 7.39}}}, "structure": {"cell": {"a": 3.651, "c": 7.237}, "sites": [["Ni", "4d", 0, 0.5, 0.25], ["Pt", "2a", 0, 0, 0], ["Cu", "2b", 0, 0, 0.5]], "relaxed_in": "r²SCAN", "starting_structure": "a calculated one from the Alexandria database"}, "ground_state": {"method": "r²SCAN", "program": "our DFT code", "energy_above_hull_meV_per_atom": 44, "magnetic_order": "ferromagnetic"}, "notes_on_the_results": {"notes": ["At Pt, a coarser mesh of k-points changes the gradient by 17%.", "By Löwdin's projections in our DFT code, Pt's d orbitals hold 9.11 electrons, and dxy + dx²−y² − (dxz + dyz)/2 − dz² is +0.03, with z along the axis of Vzz. These counts move charge from anions to cations, so they compare only between sites with like neighbours, and to about 0.03 electron. A positive imbalance makes Vzz more positive, but uneven p orbitals, which aren't counted, often outweigh it.", "The gradient at Pt is what is left of large parts that cancel.", "The gradient at Ni is less sure than the known error says. In our repeats of gradients over 0.3 × 10²¹ V/m² that passed our other checks, our DFT code's and VASP's sizes differed by over a quarter at 17 of 48 sites of Ni, against 4% of the sites of most other elements.", "At Ni and Cu, a coarser mesh of k-points may change the gradient by up to a quarter, or by 0.04 × 10²¹ V/m² where it is small."]}, "run_times": {"this_property": ["Our DFT code, r²SCAN single point with electric field gradients (4 atoms, 21,296 k-points, spin-polarised): 2.4 min on 16 vCPUs (Intel Xeon).", "Our DFT code, r²SCAN single point with electric field gradients on a coarser k-mesh as a check (4 atoms, 8,192 k-points, spin-polarised): 1.8 min on 4 vCPUs (Intel Xeon).", "Our DFT code, r²SCAN single point (4 atoms, 4,800 k-points, spin-polarised): 3.2 min on 4 vCPUs (AMD EPYC).", "Together these used 57 vCPU-minutes."]}}